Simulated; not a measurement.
{"formula": "RhPtAgIn", "space_group": "F-43m", "property": "Bader charges", "method": {"name": "r²SCAN, with Bader's analysis of the density", "program": "our DFT code", "known_error": "In our tests on over 100 crystals, our DFT code's and VASP's mean charges of an element differed by 0.01 e in the median, and by about 0.3 e at most, in perchlorates, where our DFT code's match a calculation with all the electrons."}, "notes": ["A Bader charge is not an oxidation state: in a salt it's usually smaller, and in an alloy it also counts how the atoms share the space.", "Our own script averages the atoms' charges, and gives any maximum of the density on a bond between two like atoms of a non-metal or metalloid to those atoms.", "Electrons between the atoms, as in an electride, count as an atom's unless the density has a maximum there.", "The values leave out spin–orbit coupling."], "values": {"mean_charges_e": {"Rh": -0.29, "Pt": -0.67, "Ag": 0.11, "In": 0.86}, "mean_basin_volumes_Å3": {"Rh": 16.8, "Pt": 19.3, "Ag": 14.9, "In": 14.3}}, "structure": {"cell": {"a": 6.391}, "sites": [["Rh", "4a", 0, 0, 0], ["Pt", "4b", 0.5, 0.5, 0.5], ["Ag", "4c", 0.25, 0.25, 0.25], ["In", "4d", 0.75, 0.75, 0.75]], "relaxed_in": "r²SCAN", "starting_structure": "a calculated one from the Alexandria database"}, "ground_state": {"method": "r²SCAN", "program": "our DFT code", "energy_above_hull_meV_per_atom": 72, "magnetic_order": "none"}, "run_times": {"this_property": ["Our DFT code, r²SCAN single point with Bader charges (4 atoms, 15×15×15 k-mesh): 13 s on 4 vCPUs (AMD EPYC)."]}}